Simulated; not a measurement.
{"formula": "Fe3O4", "space_group": "P2_1", "property": "relaxed structure and formation energy", "method": {"name": "r²SCAN+U (U = 2.5 eV on Fe)", "program": "dft", "known_error": "On oxides and halides with a U in our tests, it missed measured formation enthalpies by 0.03 eV per atom and volumes by 1% on average. Its competing phases and elements may have used any of our builds. Put on one zero, their energies agreed within 0.13 meV per atom in nine of ten, but about one magnetic run in fifty ended in another state."}, "notes": ["A learned potential took the relaxation's first steps, and DFT finished it. No distortion of lower symmetry was looked for, except any that an order of spins or orbitals brings, so the crystal may be unstable against one.", "The hull is built from a list of measured and predicted phases of these elements, in the same method. Most of those were relaxed by a learned potential and then loosely by DFT, which in a few left the potential's cell as it was.", "The energies of the metals with a U, and of O₂, F₂ and Cl₂, each have a shift that is fitted to measured formation enthalpies.", "A label such as Fe1 counts that element's sites, in the structure's order.", "The crystal's relaxation began in space group Pmc2_1 with 56 atoms in the primitive cell, and didn't keep that symmetry.", "The formation energy is relative to Fe's fitted energy and O₂'s fitted energy.", "A real form can lie above another if it is made at high pressure or temperature. DFT can also misrank two forms, as r²SCAN puts rutile above anatase, and hcp Co above bcc.", "In our tests on oxides, the gap in r²SCAN with a U missed measured ones by 0.5 eV on average, and was about as often too wide as too narrow.", "r²SCAN+U can choose the wrong magnetic order, or give one to a crystal that really has none.", "With a U, an order of the d orbitals can distort a crystal far more than it really does."], "caution": "Some of these results are doubtful; see the notes after them.", "structure": {"cell": {"a": 5.974, "b": 17.031, "c": 5.975, "beta": 90.39}, "sites": [["Fe", "2a", 0.0004, 0.0001, 0.2487], ["Fe", "2a", 0.0011, 0, 0.751], ["Fe", "2a", 0.0063, 0.6859, 0.0002], ["Fe", "2a", 0.0064, 0.8105, 0.5002], ["Fe", "2a", 0.2383, 0.3791, 0.9993], ["Fe", "2a", 0.242, 0.1214, 0.4989], ["Fe", "2a", 0.2528, 0.6258, 0.4993], ["Fe", "2a", 0.2547, 0.876, 0.9998], ["Fe", "2a", 0.4898, 0.251, 0.2468], ["Fe", "2a", 0.4916, 0.251, 0.7525], ["Fe", "2a", 0.4947, 0.4391, 0.4998], ["Fe", "2a", 0.499, 0.0636, 0], ["O", "2a", 0.0028, 0.6255, 0.2768], ["O", "2a", 0.0054, 0.8719, 0.7637], ["O", "2a", 0.0075, 0.872, 0.2369], ["O", "2a", 0.0089, 0.6254, 0.7238], ["O", "2a", 0.2327, 0.9908, 0.0012], ["O", "2a", 0.2399, 0.5049, 0.5006], ["O", "2a", 0.2471, 0.4916, 0.0014], ["O", "2a", 0.2564, 0.005, 0.5004], ["O", "2a", 0.2597, 0.2496, 0.4987], ["O", "2a", 0.2676, 0.2577, 0.9971], ["O", "2a", 0.2717, 0.7489, 0.4993], ["O", "2a", 0.2807, 0.7577, 0.9977], ["O", "2a", 0.4936, 0.1345, 0.2703], ["O", "2a", 0.4954, 0.3723, 0.7597], ["O", "2a", 0.4961, 0.3723, 0.2399], ["O", "2a", 0.4966, 0.1345, 0.7293]], "relaxed_in": "r²SCAN+U (U = 2.5 eV on Fe)", "before_relaxation": {"source": "a calculated one from the Materials Project", "space_group": "Pmc2_1", "cell": {"a": 6.089, "b": 6.088, "c": 17.293}, "sites": [["Fe", "2a", 0, 0.0009, 0], ["Fe", "2a", 0, 0.2455, 0.1863], ["Fe", "2a", 0, 0.2585, 0.6843], ["Fe", "2a", 0, 0.4935, 0.3717], ["Fe", "2b", 0.5, 0.002, 0.6249], ["Fe", "2b", 0.5, 0.2456, 0.4379], ["Fe", "2b", 0.5, 0.2582, 0.9397], ["Fe", "2b", 0.5, 0.4927, 0.2468], ["Fe", "4c", 0.2511, 0.4998, 0.0604], ["Fe", "4c", 0.2534, 0.0084, 0.8123], ["O", "2a", 0, 0.2251, 0.31], ["O", "2a", 0, 0.2385, 0.8101], ["O", "2a", 0, 0.2477, 0.5667], ["O", "2a", 0, 0.2519, 0.0664], ["O", "2b", 0.5, 0.2151, 0.3196], ["O", "2b", 0.5, 0.2287, 0.8195], ["O", "2b", 0.5, 0.2546, 0.0517], ["O", "2b", 0.5, 0.2634, 0.5512], ["O", "4c", 0.2198, 0.4937, 0.1866], ["O", "4c", 0.2257, 0.0058, 0.6962], ["O", "4c", 0.263, 0.0041, 0.9331], ["O", "4c", 0.2658, 0.4945, 0.4326]]}}, "values": {"formation_energy_eV_per_atom": -1.636, "energy_above_hull_meV_per_atom": 14, "band_gap_eV": 0.28, "gap_is_direct": false, "least_direct_gap_eV": 0.6, "density_g_per_cm3": 5.06, "volume_Å3_per_atom": 10.85, "magnetic_order": "ferrimagnetic", "kind_of_order_is_decided_in_this_method": true, "net_moment_μB_per_formula_unit": 5.0, "dimensions_of_bonding": 3, "is_polar": true, "nearest_neighbours_Å": {"Fe–O": 1.86}, "neighbours": {"Fe1 and Fe2": "6 O at 2.04 to 2.18 Å [FeO₆ octahedron, angles 83 to 99°]", "Fe3 and Fe12": "4 O at 1.95 to 2.04 Å [FeO₄ tetrahedron, angles 103 to 116°]", "Fe4 and Fe11": "4 O at 1.86 to 1.93 Å [FeO₄ tetrahedron, angles 107 to 113°]", "Fe5, Fe6, Fe7, Fe8, Fe9 and Fe10": "6 O at 1.92 to 2.19 Å [FeO₆ octahedron, uneven bonds, angles 82 to 97°]", "O1, O2, O3, O4, O6, O7, O8, O10, O11, O12, O13, O14, O15 and O16": "4 Fe at 1.86 to 2.18 Å", "O5": "4 Fe (1 at 1.96, 1 at 2.02 and 2 at 2.04 Å)", "O9": "4 Fe (1 at 1.90, 2 at 2.05 and 1 at 2.19 Å)"}, "shortest_distances_of_other_pairs_Å": {"Fe–Fe": 2.91}, "lowest_mixture_of_other_formulas": [{"formula": "Fe2O3", "space_group": "R-3c", "share_of_atoms": 0.714, "formation_energy_eV_per_atom": -1.703, "structure_is_from": "the Materials Project"}, {"formula": "FeO", "space_group": "C2/c", "share_of_atoms": 0.286, "formation_energy_eV_per_atom": -1.426, "structure_is_from": "the Materials Project"}], "energy_above_that_mixture_meV_per_atom": -12}, "measured": ["Measured at 293 K, in space group Fd-3m: a = 8.395 Å (Gatta et al., Physics and Chemistry of Minerals, 2007; COD 9010939). The relaxed volume is 2.8% larger. The relaxed crystal is less symmetric than the measured one: its cell's shape differs by strains of up to 0.6%, and its atoms are displaced by up to 0.15 Å. The measured crystal has a quarter as many atoms in its primitive cell.", "The measured enthalpy of formation is −1.66 eV per atom, at 298 K, for the crystal whose published structure has space group Fd-3m (quoted by Stevanović et al., Physical Review B, 2012).", "The measured magnetic order is ferrimagnetic, with the tetrahedral and octahedral sites' moments antiparallel, for the crystal whose published structure has space group Fd-3m (quoted by Mathon et al., arXiv:physics/0407014, 2004).", "The measured net moment is 4.07 μB per formula unit, on a bulk sample, for the crystal whose published structure has space group Fd-3m (quoted by Kuschel et al., arXiv:1611.04402, 2016).", "The measured Curie temperature is 858 K, for the crystal whose published structure has space group Fd-3m (quoted by Ziese, arXiv:cond-mat/0111263, 2001).", "The measured hardness is 6.13 GPa, a mean Vickers hardness, by microindentation, on a polished section of the mineral, for the crystal whose published structure has space group Fd-3m (Young, thesis, 1961).", "The measured pressure of the first change of structure is about 22 GPa, to an orthorhombic phase, for the crystal whose published structure has space group Fd-3m (quoted by Lin et al., Scientific Reports, 2014).", "The measured melting point is 1870 K, for the crystal whose published structure has space group Fd-3m (assessed by Kracek, U.S. Geological Survey Bulletin 1144-D, 1963).", "The measured heat capacity is 21.56 J/(K·mol of atoms), at 298 K, for the crystal whose published structure has space group Fd-3m (assessed by Robie and Hemingway, U.S. Geological Survey Bulletin 2131, 1995).", "The measured standard entropy is 20.91 J/(K·mol of atoms), at 298.15 K, from a thermochemical table, for the crystal whose published structure has space group Fd-3m (quoted by the CRC Handbook of Chemistry and Physics, 2000).", "The measured thermal conductivity of the lattice is about 6 W/(m K), at 300 K, on a single crystal, for the crystal whose published structure has space group Fd-3m (quoted by Park et al., Nanoscale Research Letters, 2014).", "The measured highest Raman-active phonon that isn't an LO mode is 670 cm⁻¹, at 150 K, by Raman scattering, on a single crystal, for the crystal whose published structure has space group Fd-3m (Gasparov et al., arXiv:0907.1424, 2009).", "A measured enthalpy of formation is usually for about 298 K, and from the elements in their standard states. It includes zero-point motion and the heat that the compound and its elements take up from 0 K, which a calculated formation energy leaves out.", "A real order can be non-collinear, or repeat over a longer distance than any of the few arrangements that are calculated.", "A measured moment includes the orbital part, which a calculation without spin–orbit coupling leaves out.", "Measured on Fe3O4 (Fd-3m): density 5.2 g/cm³ (293 K).", "Measured on Fe3O4 (magnetite, Fd-3m): density 5.2 g/cm³ (synthetic).", "Measured on Fe3O4 (cubic, Fd-3m): density 5180 kg/m³ (293 K).", "Measured on Fe3O4 (cubic, Fd-3m): formation enthalpy -1117 kJ/mol (293 K).", "Measured on Fe3O4 (magnetite, α, Fd-3m): formation enthalpy -1.6559 eV/atom (298 K).", "Measured on Fe3O4 (cubic, Fd-3m): formation enthalpy -1118 kJ/mol.", "Measured on Fe3O4 (inverse spinel, Fd-3m): saturation moment per atom 0.586 μB (low temperature).", "Measured on Fe3O4 (magnetite, Fd-3m): saturation moment per atom 0.586 μB (0 K).", "Measured on Fe3O4 (magnetite): saturation moment per atom 0.586 μB (saturation moment per formula unit, 0 K).", "Measured on Fe3O4 (Fd-3m): volume 10.57 Å³/atom (diffraction).", "Measured on Fe3O4 (Fd-3m): volume 10.56 Å³/atom (diffraction)."], "notes_on_the_results": {"notes": ["The crystal's structure is within 0.1 Å of space group Pmc2_1.", "Through its 4 to 6 O, each Fe shares edges with 0 to 6 Fe, and corners with 6 to 12 Fe (Fe–O–Fe 117 to 131°).", "The crystal lies 14 meV per atom above another structure of this formula, one from the Materials Project in space group Imma. That structure has a formation energy of −1.650 eV per atom and 10.7 Å³ per atom, and is listed with 14 atoms in its primitive cell. On its own mesh of k-points, that structure's gap is 0.5 eV in r²SCAN+U (a full calculation may find another magnetic order, and a gap that differs by about 1 eV).", "Occupations of the d shells' natural orbitals, out of 1 for each spin, with U = 2.5 eV on Fe: Fe11, majority 0.99 × 5 and minority 0.23, 0.20 × 2, 0.14, 0.13; Fe7, majority 1.00 × 3, 0.99 × 2 and minority 0.29, 0.25, 0.09 × 3; Fe6, majority 1.00 × 3, 0.99 × 2 and minority 0.28, 0.24, 0.13, 0.12, 0.08; Fe4, majority 0.99 × 5 and minority 0.23, 0.21, 0.20, 0.13 × 2. Other sites are left out.", "The electrons with a U may settle in several states, and this is the lowest that a search found in this cell. The orbitals with a U have less symmetry than the starting structure, and the atoms were free to follow.", "The band gap runs from the top of the valence bands at Γ in the majority spin to the bottom of the conduction bands at Γ in the other. The least direct gap within one spin lies at Γ."]}, "run_times": {"relaxation_and_ground_state": ["The learned potential PET-OMat, first guess at the structure, which DFT may not use (56 atoms): 16 s on 4 vCPUs (Intel Xeon).", "r²SCAN+U single point, 65 runs: from 22 s (56 atoms, 12 k-points, spin-polarised, light settings) to 7.0 min (112 atoms, 16 k-points, spin-polarised, light settings) on 16 vCPUs, summing to 3.0 h.", "r²SCAN+U search for the lowest filling of the orbitals, 3 runs (56 atoms, 9 k-points, spin-polarised, light settings): 3.6 to 45 min each on 16 vCPUs (Intel Xeon), summing to 91 min.", "r²SCAN+U relaxation, 5 runs (56 atoms, spin-polarised): from 4.2 min (32 k-points, 10 steps) to 8.8 min (72 k-points, 2 steps) on 16 vCPUs, summing to 29 min.", "r²SCAN+U single point with band energies, 2 runs (56 atoms, 80 k-points, spin-polarised): 3.4 min (bands at 5 k-points) and 7.4 min (bands at 99 k-points) on 16 vCPUs (Intel Xeon).", "Together these used 82 vCPU-hours."]}}